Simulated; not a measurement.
{"formula": "Ba2ZnO3", "space_group": "C2/c", "property": "Seebeck coefficient against doping and temperature", "of": {"carriers": "holes"}, "method": {"name": "Boltzmann equation at a constant relaxation time, on HSE06's bands with spin–orbit coupling, as our own script fitted them to its levels and r²SCAN's", "program": "The DFT code and BoltzTraP2 26.3.1", "known_error": "In our only tests with gaps over 1 eV in r²SCAN, on three oxides and TiCoSb, whose gaps reach 2.2 eV, it fell short of all 14 measured coefficients, typically by a third."}, "notes": ["BoltzTraP2 interpolated the bands from 219 k-points that symmetry leaves distinct, and misses further points near the edges by about 4 meV.", "Each mass is that of one parabolic band with as many holes and the same conductivity or Seebeck coefficient.", "The values without an axis are for grains of all orientations side by side. In so low a symmetry the axes are the conductivity's principal ones, which are found anew at each doping and temperature.", "While one sign of carrier conducts, the coefficient depends on how the relaxation time changes with energy, and not on its length. The second set of values has scattering in proportion to the density of states, which in doped crystals missed measurements by more, nearly always falling short, and sometimes had the wrong sign.", "Doping only moves the Fermi level in the static crystal's bands, which is crude at 10²¹ per cm³. Phonon drag and polarons are left out, and whether the crystal can be so doped or so heated isn't calculated.", "The remaining notes are on the crystal's structure and ground state.", "A crystal with this formula and space group has been made, but this one began from another, predicted structure, and needn't have the same arrangement of atoms.", "The gap in r²SCAN is typically 20 to 30% too narrow, by our tests."], "caution": "Some of these results are doubtful; see the notes after them.", "structure": {"cell": {"a": 10.648, "b": 6.598, "c": 6.818, "beta": 112.9}, "sites": [["Ba", "8f", 0.1628, 0.1643, 0.1909], ["Zn", "4e", 0, 0.6003, 0.25], ["O", "4e", 0, 0.8922, 0.25], ["O", "8f", 0.1588, 0.4783, 0.447]], "relaxed_in": "r²SCAN", "starting_structure": "a calculated one from the Alexandria database"}, "values": {"net_doping_per_cm3": [1e+18, 1e+19, 1e+20, 1e+21], "seebeck_coefficient_microvolt_per_K": {"300 K": [755, 556, 359, 169], "600 K": [833, 634, 436, 241], "900 K": [873, 674, 476, 279]}, "seebeck_coefficient_with_scattering_by_density_of_states_microvolt_per_K": {"300 K": [690, 492, 295, 116], "600 K": [798, 599, 402, 212], "900 K": [852, 654, 456, 262]}, "seebeck_coefficient_by_axis_microvolt_per_K": {"best conducting": {"300 K": [742, 544, 346, 155], "600 K": [821, 623, 425, 230], "900 K": [865, 667, 469, 272]}, "second": {"300 K": [784, 586, 388, 195], "600 K": [853, 654, 456, 259], "900 K": [883, 685, 487, 288]}, "third": {"300 K": [755, 557, 360, 171], "600 K": [831, 633, 435, 239], "900 K": [874, 676, 477, 280]}}, "conductivity_over_relaxation_time_1e18_per_ohm_m_s": {"300 K": [0.0053, 0.053, 0.52, 4.4], "600 K": [0.0031, 0.031, 0.31, 2.9], "900 K": [0.0024, 0.024, 0.24, 2.3]}, "conductivity_over_relaxation_time_by_axis_1e18_per_ohm_m_s": {"best conducting": {"300 K": [0.009, 0.09, 0.88, 7.1], "600 K": [0.0048, 0.048, 0.48, 4.4], "900 K": [0.0035, 0.035, 0.35, 3.4]}, "second": {"300 K": [0.0039, 0.039, 0.39, 3.6], "600 K": [0.0028, 0.028, 0.28, 2.7], "900 K": [0.0024, 0.024, 0.23, 2.3]}, "third": {"300 K": [0.003, 0.03, 0.29, 2.5], "600 K": [0.0018, 0.018, 0.18, 1.6], "900 K": [0.0014, 0.014, 0.14, 1.3]}}, "fermi_level_below_the_valence_band_top_eV": {"300 K": [-0.17, -0.11, -0.05, 0.01], "600 K": [-0.41, -0.29, -0.17, -0.04], "900 K": [-0.65, -0.47, -0.3, -0.11]}, "conductivity_mass_in_electron_masses": {"300 K": [5.3, 5.3, 5.4, 6.4], "600 K": [9.0, 9.0, 9.0, 9.7], "900 K": [12, 12, 12, 12]}, "seebeck_mass_in_electron_masses": {"300 K": [7.6, 7.6, 7.6, 7.3], "600 K": [6.9, 6.9, 6.9, 6.8], "900 K": [6.3, 6.3, 6.3, 6.2]}, "highest_power_factor_over_relaxation_time_1e10_W_per_m_K2_s": {"300 K": 13, "600 K": 17, "900 K": 18}, "doping_at_that_power_factor_per_cm3": {"300 K": 8e+20, "600 K": 1e+21, "900 K": 1e+21}, "seebeck_coefficient_at_that_power_factor_microvolt_per_K": {"300 K": 184, "600 K": 241, "900 K": 279}, "gap_of_these_bands_eV": 4.48}, "ground_state": {"method": "r²SCAN", "program": "dft", "energy_above_hull_meV_per_atom": 48, "magnetic_order": "none"}, "notes_on_the_results": {"notes": ["The holes are so heavy that they may hop rather than move in bands, which the calculation assumes.", "The bands are r²SCAN's, corrected by a fit to HSE06's own levels at 40 k-points. Near the edges the fit misses a point that is left out of it by about 4 meV, on average.", "The bands have a gap of 4.48 eV, against a gap of 3.52 eV in r²SCAN with spin–orbit coupling.", "Within 0.3 eV of their top, the valence bands have maxima at a point near k = (1.03, 0, −0.33) (2 valleys), at a point near k = (0, 0.25, 0) (2 valleys), at the zone-boundary point k = (0.5, 0.5, 0) (2 valleys, 0.08 eV lower), at a point near k = (0.75, 0, −0.4) (2 valleys, 0.11 eV lower) and further off at other points. Here k is in the reciprocal axes of the conventional cell. Valleys with a barrier of under 15 meV between them count as one.", "The highest power factor is sought among the dopings of 10¹⁷ to 10²¹ per cm³ that give the coefficient the carriers' own sign, and leave the Fermi level within 0.5 eV of the gap. At 600 and 900 K it is still rising at one of those limits.", "The remaining notes are on the crystal's structure and ground state.", "The crystal lies 48 meV per atom above another structure of this formula, a measured one (COD 2002534) in space group C2/c too but with its atoms arranged differently."]}, "run_times": {"this_property": ["r²SCAN+SOC single point with band energies, 5 runs (12 atoms, 48 k-points): from 7 s (bands at 10 k-points) to 43 s (bands at 131 k-points) on 16 vCPUs, summing to 2.2 min.", "Gaussian-process model of a hybrid's correction to the bands, 3 runs: 2 to 3 s each on 4 vCPUs (AMD EPYC), summing to 7 s.", "HSE06+SOC single point with band energies, 2 runs (12 atoms, 3×3×3 k-mesh, light settings): 52 s (bands at 12 k-points) and 59 s (bands at 18 k-points) on 16 vCPUs (AMD EPYC).", "BoltzTraP2, band interpolation and Boltzmann transport (12 atoms, 13 bands, 219 irreducible k-points): 8 s on 4 vCPUs (AMD EPYC).", "BoltzTraP2, band interpolation and search for valleys (12 atoms, 13 bands, 219 irreducible k-points): 4 s on 4 vCPUs (AMD EPYC).", "Together these used 67 vCPU-minutes."]}}